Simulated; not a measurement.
{"material": "amorphous SiO₂/largely crystalline HfO₂ with an oxide layer of Ce, at 10.9×10¹⁴ cations/cm²", "family": "thinner and thicker dipole layers between amorphous silica and largely crystalline hafnia", "design": {"dopant": "Ce", "codopant": null, "share": 50, "cations": 12}, "added_cations_1e14_per_cm2": {"Ce": 10.88}, "method": "Learned potentials made this structure. NEP89 quenched the two films, and PET-MAD relaxed them, and then, with every mass set to 25 u, melted the middle of the stack at 5000 K, held it at 3200 K for 4.5 ps, cooled it to 1400 K in 9 ps and then to 100 K, and relaxed it. r²SCAN at 500 eV (PAW, Γ point, dipole correction) then relaxed it for up to 12 steps, towards 0.12 eV/Å. Atoms tagged 0 stayed where the potentials put them, and those tagged 2 moved as one body. The undoped stacks' and crystalline oxides' values were calculated beforehand in the DFT code, with the same PAW files. A threshold shift is the vacuum step of a blank, which is the same stack with a layer of HfO₂, less this stack's. The blank's layer has as many cations as this one. What HSE06 adds to the blank is taken from a blank with eight. No cell was tested for whether bonds still join the silica to the hafnia.", "check_against_measurements": "At this dose the method failed its check. With La, Al and Y, mean shifts from the blank were 0.37 V off, where predicting no shift gives 0.29, though the three came out in the measured order. From the stack with no layer, which wasn't the check's zero, they were 0.20 V off. The measured values were interpolated or scaled from other doses, and the other elements and quantities are unchecked at this one. No measured shift was compared for Ce.", "limits": "There is no silicon channel, gate metal or fixed charge, and the layer was put at the interface by hand. The potentials have no explicit long-range electrostatics. PET-MAD's energies favour large dipoles more than r²SCAN's do, so it probably exaggerates differences between layers. The slab's free faces can set its gap. The melt's height is fixed by an assumed volume for each oxide, which the added thickness mostly repeats.", "note": "This is one small glass. Its step scatters from glass to glass by 0.6 to 1.2 V, depending on the layer, so only the mean of many is a prediction. A state's shares are as the DFT code divides it among the atoms, and another division would give other shares.", "zero_of_the_shifts": "The blank only adds HfO₂ to HfO₂, which should shift nothing, yet its vacuum step lies 0.41 ± 0.05 V from that of the stack with no layer, for an unknown cause. So the zero of these shifts is unsure by about that much, and those from the blank were mostly more negative than the measured ones.", "threshold_shift_of_all_cells_V": {"mean": -0.742, "standard_error": 0.063, "cells": 125, "mean_from_the_stack_with_no_layer": -0.341}, "r2SCAN": {"vacuum_step_hafnia_less_silica_eV": -0.386, "slab_gap_eV": 1.365, "highest_filled_state_shares": {"Si": 0.0, "O": 0.9, "Hf": 0.01, "Ce": 0.09}, "lowest_empty_state_shares": {"Si": 0.0, "O": 0.04, "Hf": 0.0, "Ce": 0.96}, "threshold_shift_V": -0.353, "largest_force_left_eV_per_angstrom": 0.558, "dopants": {"Ce": {"effective_coordination_number": 5.6, "oxygen_bond_angstrom": 2.274, "share_of_its_oxygens_on_Si": 0.4, "share_of_its_oxygens_on_Hf": 0.44}}, "Si_O_Si_bridges": 39, "oxygens_on_one_Si": 18, "O_O_bonds": 0}, "structure_from_the_learned_potentials": {"cell_angstrom": [10.5, 10.5, 32.0], "elements": "Si O O Si Si Si Si O O Si Si O Si O O O O O O Si O O Si O O O O Si O Si O Si O O O O O O Si O O O Si O Si O Si Si O Si O Si Si O O Si O O O O O O O Si O Si O O O O O O O O O O Hf O O O O O O Hf Hf O Hf Hf Hf Hf O Hf O O Hf Hf Hf O O O O O O Hf Hf O O O O O O O Hf O O Hf O O O O O Hf O Hf O O O O O O O Hf O Hf O Hf Hf O O O Hf O Hf Hf O O O Ce O Ce Ce O Ce Ce O Ce O O Ce O O O O O O O O O Ce O Ce O Ce O O O O Ce Ce O", "tags": "111001111100101010001101100110101000101010111000011100101001101101110101111211211211111112111211211121221121112122111221211122121221121121112211111111111111111111111111111111111111", "positions_angstrom": [[9.787, 4.268, 14.838], [4.198, 4.51, 10.632], [4.962, 7.392, 11.168], [3.596, 3.694, 6.603], [5.059, 10.08, 8.422], [1.991, 10.424, 16.331], [10.254, 8.482, 16.469], [10.078, 10.127, 12.325], [6.742, 7.266, 15.063], [1.138, 7.291, 11.661], [6.963, 6.134, 8.19], [6.933, 4.547, 8.48], [0.324, 9.931, 10.922], [4.485, 0.013, 5.212], [3.993, 0.664, 12.185], [4.47, 0.942, 7.726], [4.54, 6.218, 16.541], [0.477, 1.61, 7.87], [4.698, 9.013, 7.275], [1.615, 8.083, 7.061], [10.45, 7.003, 12.713], [10.134, 5.705, 9.345], [4.222, 6.594, 6.555], [0.211, 3.909, 11.424], [2.133, 5.194, 17.326], [10.227, 4.294, 7.212], [6.672, 10.283, 8.589], [4.067, 7.522, 12.524], [7.937, 3.653, 10.782], [5.058, 1.201, 6.209], [1.11, 1.982, 13.138], [3.952, 9.093, 5.811], [9.968, 0.022, 9.679], [4.401, 7.62, 5.275], [2.312, 8.982, 5.852], [0.42, 6.954, 6.989], [2.525, 7.913, 12.262], [8.428, 6.353, 7.487], [4.303, 3.222, 9.625], [5.656, 6.439, 7.298], [0.57, 8.356, 10.593], [4.059, 3.789, 8.15], [3.32, 0.566, 10.714], [3.295, 2.043, 10.057], [7.227, 3.256, 9.409], [4.502, 2.638, 5.758], [7.608, 0.792, 7.69], [0.862, 3.185, 7.687], [8.03, 2.126, 8.561], [6.582, 7.158, 11.115], [1.806, 0.096, 10.818], [0.717, 4.822, 10.173], [9.959, 5.845, 7.728], [2.048, 3.235, 6.586], [7.319, 8.499, 11.669], [10.395, 0.1, 8.123], [6.93, 6.971, 9.554], [1.39, 3.783, 9.113], [3.802, 5.15, 5.954], [4.305, 10.026, 9.86], [5.162, 3.523, 12.89], [8.996, 0.065, 7.261], [8.64, 5.402, 14.602], [4.076, 4.502, 12.243], [0.916, 9.347, 7.862], [1.04, 3.528, 12.757], [5.782, 2.584, 9.774], [7.638, 9.652, 13.95], [6.688, 1.162, 6.374], [1.658, 5.94, 10.878], [2.917, 7.122, 7.47], [2.881, 7.546, 15.112], [4.44, 7.594, 20.696], [1.683, 3.323, 22.145], [4.144, 1.758, 19.879], [6.854, 0.258, 26.788], [8.111, 2.005, 20.57], [7.52, 1.511, 12.658], [8.784, 6.034, 25.148], [2.446, 10.199, 20.279], [5.692, 9.966, 19.986], [10.048, 3.994, 24.406], [6.626, 4.764, 21.472], [6.372, 1.583, 16.068], [0.18, 7.143, 20.661], [5.972, 10.242, 17.134], [6.228, 10.212, 21.952], [5.675, 6.588, 22.023], [0.312, 2.333, 23.528], [5.382, 5.834, 25.657], [9.23, 7.583, 23.022], [5.69, 2.33, 23.853], [0.825, 5.326, 19.47], [3.695, 9.426, 25.616], [2.676, 1.465, 21.265], [10.411, 5.95, 23.852], [7.721, 7.612, 24.442], [3.872, 10.428, 22.56], [6.564, 3.511, 15.407], [9.898, 8.866, 14.96], [6.766, 4.836, 26.631], [2.004, 7.544, 19.981], [0.486, 7.535, 24.912], [5.614, 9.877, 25.597], [2.939, 8.629, 21.564], [6.461, 8.421, 22.873], [7.528, 2.701, 24.698], [6.703, 3.012, 19.52], [4.089, 2.574, 22.476], [8.151, 5.012, 17.652], [2.106, 2.497, 24.532], [9.283, 9.146, 17.571], [2.858, 0.569, 24.36], [6.18, 7.905, 25.768], [6.403, 1.931, 21.936], [7.514, 5.314, 19.661], [8.0, 0.01, 21.258], [6.5, 0.29, 23.98], [4.74, 4.121, 24.634], [9.133, 1.061, 19.11], [3.628, 6.566, 26.16], [3.1, 4.215, 23.427], [6.34, 6.084, 23.916], [5.103, 3.584, 20.596], [8.663, 9.292, 25.059], [10.007, 0.826, 24.503], [9.072, 3.876, 19.784], [9.019, 2.421, 26.737], [1.044, 0.861, 15.452], [1.955, 5.66, 24.125], [4.575, 1.312, 25.184], [0.344, 3.808, 20.668], [1.314, 2.189, 19.783], [8.296, 0.95, 25.618], [9.971, 9.0, 20.196], [10.365, 9.234, 23.773], [8.42, 4.077, 25.833], [9.622, 2.516, 21.878], [2.424, 0.68, 17.738], [1.365, 0.696, 22.683], [2.578, 7.693, 24.915], [1.573, 9.624, 24.664], [4.503, 0.112, 18.496], [10.171, 5.385, 17.81], [10.447, 5.488, 21.882], [3.341, 10.237, 15.484], [1.189, 9.15, 16.953], [7.372, 3.691, 12.832], [5.554, 5.311, 19.095], [3.711, 6.517, 18.807], [3.238, 1.686, 14.11], [2.656, 3.824, 12.652], [7.697, 8.705, 19.1], [0.36, 10.486, 19.05], [4.047, 5.933, 13.057], [2.891, 3.005, 17.865], [4.14, 5.127, 21.959], [3.668, 7.679, 23.269], [8.522, 7.615, 13.56], [9.201, 6.662, 19.257], [10.28, 3.994, 16.337], [5.4, 0.973, 14.472], [8.296, 1.126, 15.789], [10.464, 6.883, 16.579], [4.776, 1.97, 17.384], [0.68, 4.59, 13.982], [1.079, 8.234, 22.304], [7.127, 7.108, 20.639], [9.51, 0.683, 14.193], [6.756, 7.471, 17.856], [6.242, 10.345, 12.59], [4.836, 8.577, 13.469], [4.897, 8.481, 15.862], [3.084, 3.28, 15.512], [9.237, 3.022, 13.955], [7.11, 6.025, 12.161], [3.946, 8.679, 17.878], [2.597, 5.636, 15.302], [6.668, 5.501, 16.261], [3.418, 4.192, 19.496]]}, "structure_after_r2SCAN": {"cell_angstrom": [10.5, 10.5, 32.0], "elements": "Si O O Si Si Si Si O O Si Si O Si O O O O O O Si O O Si O O O O Si O Si O Si O O O O O O Si O O O Si O Si O Si Si O Si O Si Si O O Si O O O O O O O Si O Si O O O O O O O O O O Hf O O O O O O Hf Hf O Hf Hf Hf Hf O Hf O O Hf Hf Hf O O O O O O Hf Hf O O O O O O O Hf O O Hf O O O O O Hf O Hf O O O O O O O Hf O Hf O Hf Hf O O O Hf O Hf Hf O O O Ce O Ce Ce O Ce Ce O Ce O O Ce O O O O O O O O O Ce O Ce O Ce O O O O Ce Ce O", "tags": "111001111100101010001101100110101000101010111000011100101001101101110101111211211211111112111211211121221121112122111221211122121221121121112211111111111111111111111111111111111111", "positions_angstrom": [[10.063, 4.238, 14.826], [4.238, 4.478, 10.623], [5.034, 7.311, 11.197], [3.596, 3.694, 6.603], [5.059, 10.08, 8.422], [2.219, 10.274, 16.392], [10.466, 8.295, 16.54], [10.126, 10.066, 12.359], [6.961, 7.191, 15.074], [1.214, 7.268, 11.678], [6.963, 6.134, 8.19], [6.933, 4.547, 8.48], [0.37, 9.905, 10.94], [4.485, 0.013, 5.212], [4.085, 0.626, 12.187], [4.47, 0.942, 7.726], [4.872, 6.084, 16.486], [0.477, 1.61, 7.87], [4.698, 9.013, 7.275], [1.615, 8.083, 7.061], [10.536, 6.98, 12.738], [10.144, 5.691, 9.357], [4.222, 6.594, 6.555], [0.321, 3.831, 11.43], [2.611, 5.062, 17.5], [10.227, 4.294, 7.212], [6.672, 10.283, 8.589], [4.139, 7.439, 12.55], [7.977, 3.635, 10.777], [5.058, 1.201, 6.209], [1.186, 1.907, 13.192], [3.952, 9.093, 5.811], [10.013, 0.009, 9.7], [4.401, 7.62, 5.275], [2.312, 8.982, 5.852], [0.42, 6.954, 6.989], [2.608, 7.871, 12.288], [8.428, 6.353, 7.487], [4.324, 3.196, 9.608], [5.656, 6.439, 7.298], [0.65, 8.337, 10.607], [4.059, 3.789, 8.15], [3.363, 0.541, 10.734], [3.326, 2.015, 10.065], [7.241, 3.261, 9.407], [4.502, 2.638, 5.758], [7.608, 0.792, 7.69], [0.862, 3.185, 7.687], [8.03, 2.126, 8.561], [6.665, 7.144, 11.136], [1.847, 0.088, 10.88], [0.735, 4.809, 10.18], [9.959, 5.845, 7.728], [2.048, 3.235, 6.586], [7.361, 8.51, 11.68], [10.395, 0.1, 8.123], [6.969, 6.959, 9.565], [1.39, 3.783, 9.113], [3.802, 5.15, 5.954], [4.305, 9.995, 9.855], [5.379, 3.545, 12.852], [8.996, 0.065, 7.261], [8.911, 5.373, 14.7], [4.201, 4.419, 12.23], [0.916, 9.347, 7.862], [1.208, 3.437, 12.723], [5.806, 2.564, 9.762], [7.722, 9.643, 14.002], [6.688, 1.162, 6.374], [1.695, 5.909, 10.889], [2.917, 7.122, 7.47], [3.093, 7.319, 15.15], [4.748, 7.094, 20.83], [1.952, 2.758, 22.301], [4.351, 1.307, 20.035], [7.164, -0.336, 26.954], [8.332, 1.495, 20.755], [7.685, 1.519, 12.751], [9.094, 5.441, 25.314], [2.701, 9.669, 20.414], [5.955, 9.55, 20.073], [10.358, 3.4, 24.573], [6.802, 4.335, 21.476], [6.469, 1.526, 16.105], [0.502, 6.663, 20.831], [6.058, 10.104, 17.053], [6.446, 9.657, 22.126], [5.921, 6.073, 22.187], [0.605, 1.741, 23.696], [5.692, 5.241, 25.824], [9.541, 6.991, 23.183], [5.99, 1.765, 24.078], [1.063, 4.499, 19.43], [4.004, 8.832, 25.782], [2.918, 0.923, 21.427], [10.726, 5.36, 24.012], [8.03, 7.019, 24.608], [4.197, 9.828, 22.68], [6.711, 3.457, 15.49], [9.976, 8.768, 15.094], [7.076, 4.242, 26.798], [2.292, 6.93, 20.099], [0.796, 6.942, 25.078], [5.924, 9.283, 25.764], [3.224, 8.079, 21.689], [6.759, 7.867, 23.018], [7.838, 2.107, 24.864], [6.879, 2.486, 19.701], [4.36, 1.961, 22.663], [8.612, 4.561, 17.759], [2.416, 1.904, 24.699], [9.594, 8.854, 17.776], [3.168, -0.024, 24.526], [6.49, 7.312, 25.934], [6.682, 1.402, 22.14], [7.801, 4.849, 19.718], [8.203, -0.577, 21.352], [6.809, -0.304, 24.146], [5.05, 3.528, 24.8], [9.432, 0.632, 19.31], [3.938, 5.972, 26.326], [3.373, 3.608, 23.629], [6.628, 5.512, 24.053], [5.357, 2.959, 20.92], [8.973, 8.698, 25.225], [10.317, 0.232, 24.669], [9.146, 3.389, 20.288], [9.329, 1.828, 26.903], [1.278, 0.769, 15.555], [2.265, 5.067, 24.291], [4.884, 0.718, 25.35], [0.538, 3.246, 20.855], [1.605, 1.685, 19.958], [8.606, 0.357, 25.784], [10.327, 8.543, 20.378], [10.67, 8.646, 23.972], [8.73, 3.484, 25.999], [9.929, 1.81, 22.053], [2.728, 0.407, 17.829], [1.71, 0.118, 22.87], [2.888, 7.1, 25.082], [1.883, 9.031, 24.83], [4.787, -0.223, 18.602], [10.54, 5.151, 17.833], [10.868, 4.97, 22.008], [3.506, 10.038, 15.471], [1.411, 8.988, 16.958], [7.56, 3.687, 12.874], [6.103, 5.064, 18.626], [4.218, 6.225, 18.755], [3.267, 1.508, 14.172], [2.844, 3.611, 12.641], [8.06, 8.329, 19.364], [0.688, 10.058, 19.192], [4.081, 5.839, 13.052], [3.147, 2.79, 18.066], [4.428, 4.539, 22.21], [3.955, 7.116, 23.398], [8.608, 7.579, 13.601], [9.556, 6.212, 19.419], [10.752, 3.936, 16.246], [5.47, 0.976, 14.5], [8.393, 1.075, 15.86], [10.753, 6.712, 16.644], [4.99, 1.866, 17.534], [0.907, 4.561, 13.898], [1.379, 7.704, 22.456], [7.371, 6.627, 20.701], [9.633, 0.634, 14.262], [7.17, 7.306, 17.849], [6.368, 10.357, 12.63], [4.948, 8.478, 13.486], [5.143, 8.299, 15.822], [3.275, 3.095, 15.614], [9.415, 2.981, 14.044], [7.251, 6.03, 12.182], [4.247, 8.389, 17.979], [2.863, 5.41, 15.387], [7.038, 5.388, 16.453], [4.036, 3.894, 19.589]]}, "run_times": ["melt and quench of 2 cells with the learned potential PET-MAD, 64 runs (180 atoms): 2,544 to 5,465 s each on 4 vCPUs (AMD EPYC, Intel Xeon).", "r²SCAN relaxation, 127 runs (180 atoms): 558 to 12,392 s each on 16 vCPUs (AMD EPYC, Intel Xeon).", "HSE06 single point, 4 runs (180 atoms): 775 to 987 s each on 16 vCPUs (AMD EPYC, Intel Xeon)."]}